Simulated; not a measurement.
{"formula": "V4OF11", "space_group": "P1", "property": "band gap", "method": {"name": "HSE06, without phonons or spin–orbit coupling", "program": "dft", "known_error": "In our tests on seven magnetic oxides of Ti or V, HSE06's gap was 0.9 to 2.2 eV wider than the measured one."}, "notes": ["Whether the gap is direct is left open, since the calculated cell is nearly 4 copies of a smaller one, whose bands it folds together.", "HSE06 can hold up moments and open a false gap in a compound that is really a metal, as many with one d electron or a mixed valence are.", "The remaining notes are on the crystal's structure and ground state.", "r²SCAN+U can choose the wrong magnetic order, or give one to a crystal that really has none."], "caution": "The crystal's structure or ground state is in some doubt; see the notes after the results.", "values": {"band_gap_eV": 2.43, "gap_type": null, "least_direct_gap_eV": null, "sizes_of_the_largest_moments_within_atomic_spheres_μB": {"V": 1.54, "O": 0.16}}, "structure": {"cell": {"a": 5.064, "b": 5.336, "c": 17.003, "alpha": 88.67, "beta": 81.93, "gamma": 61.59}, "sites": [["V", "1a", 0, 0, 0], ["V", "1a", -0.0009, 0.4947, 0.4983], ["V", "1a", 0.2327, 0.3501, 0.1201], ["V", "1a", 0.2509, 0.8719, 0.6254], ["V", "1a", 0.4951, 0.7387, 0.2459], ["V", "1a", 0.5039, 0.2601, 0.7575], ["V", "1a", 0.7439, 0.6185, 0.872], ["V", "1a", 0.7475, 0.1165, 0.3719], ["O", "1a", 0.0838, 0.1678, 0.0841], ["O", "1a", 0.5637, 0.411, 0.8313], ["F", "1a", 0.016, 0.1856, 0.5626], ["F", "1a", -0.0135, 0.8023, 0.4333], ["F", "1a", 0.0069, 0.6917, 0.0636], ["F", "1a", 0.0673, 0.9576, 0.2778], ["F", "1a", 0.0616, 0.4629, 0.7824], ["F", "1a", 0.0658, 0.6648, 0.5899], ["F", "1a", 0.4309, 0.7784, 0.9632], ["F", "1a", 0.4244, 0.5688, 0.1564], ["F", "1a", 0.4234, 0.0856, 0.6648], ["F", "1a", 0.4271, 0.2813, 0.4655], ["F", "1a", 0.4891, 0.0526, 0.1844], ["F", "1a", 0.5073, 0.4283, 0.31], ["F", "1a", 0.5011, 0.938, 0.8129], ["F", "1a", 0.4941, 0.5434, 0.6822], ["F", "1a", 0.5725, 0.7126, 0.5313], ["F", "1a", 0.5644, 0.9015, 0.3383], ["F", "1a", 0.5683, 0.2226, 0.0324], ["F", "1a", 0.9262, 0.8414, 0.9093], ["F", "1a", 0.9326, 0.3258, 0.4052], ["F", "1a", 0.9331, 0.5205, 0.2134], ["F", "1a", 0.9229, 0.0175, 0.7174], ["F", "1a", 0.9842, 0.3108, 0.9335]], "relaxed_in": "r²SCAN+U (U = 1 eV on V)", "starting_structure": "a calculated one from the Materials Project"}, "ground_state": {"method": "r²SCAN+U", "program": "dft", "energy_above_hull_meV_per_atom": 2, "band_gap_eV": 0.76, "magnetic_order": "ferromagnetic", "kind_of_order_is_decided_in_this_method": false}, "notes_on_the_results": {"notes": ["The remaining notes are on the crystal's structure and ground state.", "The magnetic order is undecided, since the lowest states are too close to rank with confidence."]}, "run_times": {"this_property": ["HSE06 single point with band energies (32 atoms, 16 k-points, bands at 4 k-points, spin-polarised): 4.1 min on 16 vCPUs (Intel Xeon)."]}}